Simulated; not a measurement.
{"formula": "BiInS2", "space_group": "C2/c", "property": "Seebeck coefficient against doping and temperature", "of": {"carriers": "holes"}, "method": {"name": "Boltzmann equation at a constant relaxation time, on r²SCAN's bands with spin–orbit coupling and without rVV10", "program": "The DFT code and BoltzTraP2 26.3.1", "known_error": "In our tests on six undoped semimetals at 300 K, it had the wrong sign in four, and missed the measured coefficients by 9 to 177 μV/K. In later tests with the DFT code on ScAs and WSi₂, whose bands overlap by over 1 eV, it had the right signs, and missed their small coefficients by up to 7 μV/K. Our only test on a doped crystal whose bands overlap by over 0.1 eV in r²SCAN was Cu₃SbSe₄, which is really a semiconductor, and there it missed measured coefficients by up to 340 μV/K. Our checks add no k-points between the lines that a note describes, so a value can occasionally be off by several times what they show, above all where many bands cross near an edge, as in a supercell."}, "notes": ["Each mass is that of one parabolic band with as many holes and the same conductivity or Seebeck coefficient. Those are of the holes alone, and count the undoped crystal's own among them. The Seebeck mass is null where no such band was found.", "While one sign of carrier conducts, the coefficient depends on how the relaxation time changes with energy, and not on its length. The second set of values has scattering in proportion to the density of states, which in doped crystals missed measurements by more, nearly always falling short, and sometimes had the wrong sign. Among undoped semimetals it had the measured sign in CoSi, NbP, NbAs, TaAs and ScAs, but on r²SCAN's bands not in Fe₂VAl.", "Doping only moves the Fermi level in the static crystal's bands, which is crude at 10²¹ per cm³. Phonon drag and polarons are left out, and whether the crystal can be so doped or so heated isn't calculated."], "caution": "Some of these results are doubtful; see the notes after them.", "values": {"net_doping_per_cm3": [1e+18, 1e+19, 1e+20, 1e+21], "seebeck_coefficient_microvolt_per_K": {"300 K": [-1, -1, -1, -3], "600 K": [-3, -3, -3, -8], "900 K": [-6, -6, -6, -14]}, "seebeck_coefficient_with_scattering_by_density_of_states_microvolt_per_K": {"300 K": [-3, -3, -3, -7], "600 K": [-6, -6, -7, -14], "900 K": [-9, -9, -10, -21]}, "seebeck_coefficient_by_axis_microvolt_per_K": {"best conducting": {"300 K": [-1, -1, -1, -3], "600 K": [-2, -2, -2, -10], "900 K": [-4, -4, -5, -18]}, "second": {"300 K": [-2, -2, -2, -3], "600 K": [-4, -4, -5, -6], "900 K": [-6, -6, -7, -10]}, "third": {"300 K": [-2, -2, -1, 5], "600 K": [-9, -9, -7, 10], "900 K": [-30, -29, -24, 13]}}, "conductivity_over_relaxation_time_1e18_per_ohm_m_s": {"300 K": [240, 240, 240, 230], "600 K": [240, 240, 240, 230], "900 K": [240, 240, 240, 230]}, "conductivity_over_relaxation_time_by_axis_1e18_per_ohm_m_s": {"best conducting": {"300 K": [370, 370, 370, 360], "600 K": [370, 370, 370, 350], "900 K": [370, 370, 370, 340]}, "second": {"300 K": [350, 350, 350, 330], "600 K": [350, 350, 340, 330], "900 K": [340, 340, 340, 330]}, "third": {"300 K": [5.5, 5.5, 5.5, 5.7], "600 K": [5.7, 5.7, 5.7, 5.8], "900 K": [6.2, 6.2, 6.1, 6.1]}}, "undoped_seebeck_coefficient_microvolt_per_K": {"300 K": -1, "600 K": -3, "900 K": -6}, "undoped_seebeck_coefficient_with_scattering_by_density_of_states_microvolt_per_K": {"300 K": -3, "600 K": -6, "900 K": -9}, "undoped_seebeck_coefficient_by_axis_microvolt_per_K": {"best conducting": {"300 K": -1, "600 K": -2, "900 K": -4}, "second": {"300 K": -2, "600 K": -4, "900 K": -6}, "third": {"300 K": -2, "600 K": -9, "900 K": -30}}, "undoped_conductivity_over_relaxation_time_1e18_per_ohm_m_s": {"300 K": 240, "600 K": 240, "900 K": 240}, "undoped_conductivity_over_relaxation_time_by_axis_1e18_per_ohm_m_s": {"best conducting": {"300 K": 370, "600 K": 370, "900 K": 370}, "second": {"300 K": 350, "600 K": 350, "900 K": 340}, "third": {"300 K": 5.5, "600 K": 5.7, "900 K": 6.2}}, "undoped_carriers_of_each_sign_per_cm3": {"300 K": 3.1e+21, "600 K": 3.1e+21, "900 K": 3.1e+21}, "fermi_level_below_the_valence_band_top_eV": {"300 K": [1.24, 1.24, 1.25, 1.39], "600 K": [1.24, 1.24, 1.25, 1.39], "900 K": [1.23, 1.24, 1.25, 1.39]}, "conductivity_mass_in_electron_masses": {"300 K": [0.71, 0.71, 0.71, 0.74], "600 K": [0.71, 0.72, 0.72, 0.76], "900 K": [0.72, 0.72, 0.73, 0.78]}, "seebeck_mass_in_electron_masses": {"300 K": [null, null, null, null], "600 K": [0.35, 0.35, 0.34, null], "900 K": [0.3, 0.3, 0.28, null]}, "overlap_of_these_bands_eV": 2.06}, "structure": {"cell": {"a": 17.09, "b": 3.641, "c": 6.649, "beta": 105.08}, "sites": [["Bi", "4a", 0, 0, 0], ["In", "4c", 0.25, 0.25, 0], ["S", "8f", 0.1614, 0.2331, 0.6107]], "relaxed_in": "r²SCAN+rVV10", "starting_structure": "a calculated one from the Alexandria database"}, "ground_state": {"method": "r²SCAN+rVV10", "program": "dft", "energy_above_hull_meV_per_atom": 43, "magnetic_order": "none"}, "notes_on_the_results": {"notes": ["The undoped crystal's own electrons and holes change the coefficient by 10 μV/K or more up to 10²¹ per cm³ at 300 K, up to 10²¹ at 600 K and up to 10²¹ at 900 K, and the second set's often at heavier doping and lower temperature too. Those values, of which some even have their sign reversed, hang on the overlap, and on giving electrons and holes the same relaxation time. r²SCAN can close a real gap. HSE06 gives these bands no gap.", "The bands have an overlap of 2.06 eV, against an overlap of 2.99 eV without spin–orbit coupling. A narrow gap or an overlap can change much with the method, and these results with it.", "Within 0.3 eV of their top, the valence bands have maxima at Γ (one valley).", "The sums count the calculated bands' states within 1.2 eV of the band edges, with BoltzTraP2's limit on the Fermi function's argument (fd._FD_XMAX) set to 60. For the second set, our script finds the mean squared velocity at each energy in bins of 0.005 meV, on up to eight randomly shifted k-meshes.", "BoltzTraP2 interpolated the bands from 1,404 k-points that symmetry leaves distinct, and misses further points in and around the overlap by about 6 meV. The crystal's lattice planes lie up to 8.3 Å apart, so each k-point near a band edge was put on a line of 16 across the zone, at right angles to those planes. As a check, the sums were repeated with lines of half as many, and with a Fourier series that is smoother from one line to the next, and on a coarser mesh of the interpolated bands, each time with other random shifts. That changes the given tables of Seebeck coefficients and conductivities by 3% or less, with a coefficient's size taken as at least 86 μV/K and at most 500. Any that it changes by over 5%, or doesn't give, is null, as is an axis's coefficient wherever its conductivity is. So is any mass or power factor that rests on one, or itself changes by over 10%, or whose best doping isn't settled.", "If the real crystal has a gap, even HSE06 may leave it too narrow or closed, since the structure was relaxed without one, which can move the bonds that set it.", "The undoped values hang on the overlap, and the coefficient above all on the assumption that electrons and holes have the same relaxation time.", "The values without an axis are for grains of all orientations side by side. In so low a symmetry the axes are the conductivity's principal ones, which are found anew at each doping and temperature. It can conduct under 5% as well along the third as it does at best, so the coefficient there is of little use, and a few carriers of the other sign can set it.", "No doping that was calculated gives the coefficient the carriers' own sign, so they have no power factor.", "The remaining notes are on the crystal's structure and ground state.", "Another structure of this formula, one from Alexandria in space group P2_1/m, lies 13 meV per atom below the crystal."]}, "run_times": {"this_property": ["r²SCAN single point (8 atoms, 60 k-points): 7 s on 4 vCPUs (AMD EPYC).", "r²SCAN single point (8 atoms, 480 k-points): 8 s on 16 vCPUs (AMD EPYC).", "r²SCAN single point with band energies (8 atoms, 240 k-points, bands at 296 k-points): 8 s on 16 vCPUs (AMD EPYC).", "r²SCAN+SOC single point with band energies, 4 runs (8 atoms, 288 k-points): from 19 s (bands at 58 k-points) to 58 s (bands at 263 k-points) on 16 vCPUs, summing to 2.4 min.", "r²SCAN+SOC single point with band energies, 4 runs (8 atoms, 288 k-points): from 32 s to 2.4 min (both of those: bands at 191 k-points) on 16 vCPUs (Intel Xeon), summing to 5.8 min.", "BoltzTraP2, band interpolation and Boltzmann transport, 3 runs (8 atoms, 12 bands): from 58 s to 2.0 min (both of those: 1,404 irreducible k-points) on 4 vCPUs (AMD EPYC), summing to 4.1 min.", "BoltzTraP2, band interpolation and Boltzmann transport (8 atoms, 12 bands, 1,404 irreducible k-points): 98 s on 16 vCPUs (AMD EPYC).", "BoltzTraP2, band interpolation and search for valleys (8 atoms, 12 bands, 647 irreducible k-points): 32 s on 4 vCPUs (AMD EPYC).", "Together these used 3.0 vCPU-hours."]}}